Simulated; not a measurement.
{"series": "Ions by the loss of X from As(OSiMe3)X2, in the gas", "what_changes": "the ligand X", "about": "These values are gathered from the members' own records, and the series may have further members that aren't given here. A pair of members is compared in the methods that have both. The methods disagree on it if two put it in opposite orders, each by more than any stated margin, and it's otherwise too close to tell if one is within that margin. Signs are counted likewise. A percentage is null where the mean size is within the margin. Agreement between methods doesn't show that they're right.", "quantities": [{"quantity": "the threshold at 0 K of dissociative attachment, with the electron on what is lost, in eV", "methods_and_checks": ["A threshold is the least energy that an electron has to bring for the parts at rest, with no barrier or resonance calculated, and a negative one means that the step gives out energy. Single points in PySCF, in a triple-zeta basis with diffuse functions (quadruple zeta for CCSD(T)), on ωB97X-D3(BJ) structures, with a shared spin–orbit shift and, unless the value is vertical, zero-point energy. A member may never have been made. Each ion has the lowest form that any start reached. Other isomers weren't searched for, and may lie lower. Thresholds of attachment aren't checked against measurements."], "members": [{"member": "e⁻ + AsH2(OSiMe3) → AsH(OSiMe3) + H⁻ (X = H)", "ωB97M-V": 2.14, "PBE0-D3(BJ)": 2.24, "r²SCAN-D4": 2.16, "B2GP-PLYP-D3(BJ)": 2.32, "CCSD(T)": 2.21}, {"member": "e⁻ + AsMe2(OSiMe3) → AsMe(OSiMe3) + CH3⁻ (X = Me)", "ωB97M-V": 2.67, "PBE0-D3(BJ)": 2.74, "r²SCAN-D4": 2.62, "B2GP-PLYP-D3(BJ)": 2.7, "CCSD(T)": 2.68}], "agreement": {"margin": 0.05, "all methods": {"on_each_member's_sign": {"agree": 2, "disagree": 0}, "on_each_pair's_order": {"agree": 1, "disagree": 0}}, "PBE0-D3(BJ) against ωB97M-V": {"on_each_member's_sign": {"agree": 2, "disagree": 0}, "on_each_pair's_order": {"agree": 1, "disagree": 0}, "mean_difference": 0.085, "mean_absolute_difference_as_percent_of_the_mean_size": 3.5, "mean_absolute_difference_in_changes_between_members_as_percent_of_their_mean_size": 5.7}, "r²SCAN-D4 against ωB97M-V": {"on_each_member's_sign": {"agree": 2, "disagree": 0}, "on_each_pair's_order": {"agree": 1, "disagree": 0}, "mean_difference": -0.015, "mean_absolute_difference_as_percent_of_the_mean_size": 1.5, "mean_absolute_difference_in_changes_between_members_as_percent_of_their_mean_size": 13.2}, "B2GP-PLYP-D3(BJ) against ωB97M-V": {"on_each_member's_sign": {"agree": 2, "disagree": 0}, "on_each_pair's_order": {"agree": 1, "disagree": 0}, "mean_difference": 0.105, "mean_absolute_difference_as_percent_of_the_mean_size": 4.4, "mean_absolute_difference_in_changes_between_members_as_percent_of_their_mean_size": 28.3}, "CCSD(T) against ωB97M-V": {"on_each_member's_sign": {"agree": 2, "disagree": 0}, "on_each_pair's_order": {"agree": 1, "disagree": 0}, "mean_difference": 0.04, "mean_absolute_difference_as_percent_of_the_mean_size": 1.7, "mean_absolute_difference_in_changes_between_members_as_percent_of_their_mean_size": 11.3}}}, {"quantity": "the threshold at 0 K of dissociative ionisation, in eV", "methods_and_checks": ["A threshold is the least energy that an electron has to bring for the parts at rest, with no barrier or resonance calculated, and a negative one means that the step gives out energy. Single points in PySCF, in a triple-zeta basis with diffuse functions (quadruple zeta for CCSD(T)), on ωB97X-D3(BJ) structures, with a shared spin–orbit shift and, unless the value is vertical, zero-point energy. A member may never have been made. Each ion has the lowest form that any start reached. Other isomers weren't searched for, and may lie lower. The check that follows covers only the members that are marked as within it. On 16 measured thresholds of dissociative ionisation (of halomethanes, three hydrides and three carbonyls), ωB97M-V is off by a mean of 0.25 eV (2.1%), which passes the limit of 3% that was set beforehand, as do its trends."], "members": [{"member": "e⁻ + AsH2(OSiMe3) → AsH(OSiMe3)⁺ + H + 2 e⁻ (X = H)", "ωB97M-V": 10.51, "PBE0-D3(BJ)": 10.49, "r²SCAN-D4": 10.54, "B2GP-PLYP-D3(BJ)": 10.43, "CCSD(T)": 10.56}, {"member": "e⁻ + AsMe2(OSiMe3) → AsMe(OSiMe3)⁺ + CH3 + 2 e⁻ (X = Me)", "ωB97M-V": 9.78, "PBE0-D3(BJ)": 9.77, "r²SCAN-D4": 9.63, "B2GP-PLYP-D3(BJ)": 9.72, "CCSD(T)": 9.84}], "agreement": {"margin": 0.05, "all methods": {"on_each_member's_sign": {"agree": 2, "disagree": 0}, "on_each_pair's_order": {"agree": 1, "disagree": 0}}, "PBE0-D3(BJ) against ωB97M-V": {"on_each_member's_sign": {"agree": 2, "disagree": 0}, "on_each_pair's_order": {"agree": 1, "disagree": 0}, "mean_difference": -0.015, "mean_absolute_difference_as_percent_of_the_mean_size": 0.1, "mean_absolute_difference_in_changes_between_members_as_percent_of_their_mean_size": 1.4}, "r²SCAN-D4 against ωB97M-V": {"on_each_member's_sign": {"agree": 2, "disagree": 0}, "on_each_pair's_order": {"agree": 1, "disagree": 0}, "mean_difference": -0.06, "mean_absolute_difference_as_percent_of_the_mean_size": 0.9, "mean_absolute_difference_in_changes_between_members_as_percent_of_their_mean_size": 24.7}, "B2GP-PLYP-D3(BJ) against ωB97M-V": {"on_each_member's_sign": {"agree": 2, "disagree": 0}, "on_each_pair's_order": {"agree": 1, "disagree": 0}, "mean_difference": -0.07, "mean_absolute_difference_as_percent_of_the_mean_size": 0.7, "mean_absolute_difference_in_changes_between_members_as_percent_of_their_mean_size": 2.7}, "CCSD(T) against ωB97M-V": {"on_each_member's_sign": {"agree": 2, "disagree": 0}, "on_each_pair's_order": {"agree": 1, "disagree": 0}, "mean_difference": 0.055, "mean_absolute_difference_as_percent_of_the_mean_size": 0.5, "mean_absolute_difference_in_changes_between_members_as_percent_of_their_mean_size": 1.4}}}, {"quantity": "the threshold at 0 K of dissociative attachment, with the electron on what remains, in eV", "methods_and_checks": ["A threshold is the least energy that an electron has to bring for the parts at rest, with no barrier or resonance calculated, and a negative one means that the step gives out energy. Single points in PySCF, in a triple-zeta basis with diffuse functions (quadruple zeta for CCSD(T)), on ωB97X-D3(BJ) structures, with a shared spin–orbit shift and, unless the value is vertical, zero-point energy. A member may never have been made. Each ion has the lowest form that any start reached. Other isomers weren't searched for, and may lie lower. Thresholds of attachment aren't checked against measurements."], "members": [{"member": "e⁻ + AsH2(OSiMe3) → AsH(OSiMe3)⁻ + H (X = H)", "ωB97M-V": 1.75, "PBE0-D3(BJ)": 1.76, "r²SCAN-D4": 1.77, "B2GP-PLYP-D3(BJ)": 1.76, "CCSD(T)": 1.74}, {"member": "e⁻ + AsMe2(OSiMe3) → AsMe(OSiMe3)⁻ + CH3 (X = Me)", "ωB97M-V": 1.82, "PBE0-D3(BJ)": 1.86, "r²SCAN-D4": 1.7, "B2GP-PLYP-D3(BJ)": 1.82, "CCSD(T)": 1.77}], "agreement": {"margin": 0.05, "all methods": {"on_each_member's_sign": {"agree": 2, "disagree": 0}, "on_each_pair's_order": {"agree": 0, "disagree": 1}}, "PBE0-D3(BJ) against ωB97M-V": {"on_each_member's_sign": {"agree": 2, "disagree": 0}, "on_each_pair's_order": {"agree": 1, "disagree": 0}, "mean_difference": 0.025, "mean_absolute_difference_as_percent_of_the_mean_size": 1.4, "mean_absolute_difference_in_changes_between_members_as_percent_of_their_mean_size": 42.9}, "r²SCAN-D4 against ωB97M-V": {"on_each_member's_sign": {"agree": 2, "disagree": 0}, "on_each_pair's_order": {"agree": 0, "disagree": 1}, "mean_difference": -0.05, "mean_absolute_difference_as_percent_of_the_mean_size": 3.9, "mean_absolute_difference_in_changes_between_members_as_percent_of_their_mean_size": 200.0}, "B2GP-PLYP-D3(BJ) against ωB97M-V": {"on_each_member's_sign": {"agree": 2, "disagree": 0}, "on_each_pair's_order": {"agree": 1, "disagree": 0}, "mean_difference": 0.005, "mean_absolute_difference_as_percent_of_the_mean_size": 0.3, "mean_absolute_difference_in_changes_between_members_as_percent_of_their_mean_size": 14.3}, "CCSD(T) against ωB97M-V": {"on_each_member's_sign": {"agree": 2, "disagree": 0}, "on_each_pair's_order": {"agree": 0, "disagree": 0, "too_close_to_tell": 1}, "mean_difference": -0.03, "mean_absolute_difference_as_percent_of_the_mean_size": 1.7, "mean_absolute_difference_in_changes_between_members_as_percent_of_their_mean_size": 57.1}}}]}